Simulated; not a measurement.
{"fragment": "CH2OH", "formula": "CH3O", "covered_by": "F*, 8 in the cell, or 7.1 a nm²", "face": "Mo(110)", "about": "Part of a network of reactions for the thermal atomic layer deposition of Mo on itself. The slab was cut from the crystal at rev-vdW-DF2's lattice (a = 3.149 Å), and is 6.7 Å thick, with its lowest 50% of atoms held. In rev-vdW-DF2's tests of this slab with Cl, CO and an adatom, a finer k-mesh than the energies' moved an energy of adsorption by up to 0.03 eV (1.5%), a wider cell (where the site was the same) by 0.02 eV (0.8%), and more held layers by 0.02 eV (0.9%), where the percentages are of those energies' mean size. ", "method": "Plane-wave PAW DFT in our DFT code. rev-vdW-DF2 made the structures and vibrations, from starts that learned potentials proposed, and r²SCAN+rVV10, optB88-vdW and RPBE are single points on those structures. optB88-vdW is close kin to rev-vdW-DF2, so their agreement shows little. RPBE has no dispersion, so it binds large fragments too weakly, to the slab and to each other. A star marks what is adsorbed. Energies are electronic, with no zero-point energy unless they say so. PET-MAD ran with D3 dispersion. The slab is Mo64, with its lowest 32 atoms held, in a cell of 1.12 nm² by 22.5 Å, with a dipole correction. Its k-mesh is 2×2 shifted for structures and 3×3 for energies, which are extrapolated from a Gaussian smearing of 0.2 eV. Each energy had a search for lower electronic states. rev-vdW-DF2's also tested for a magnet, and the other methods have spin only where it found one. In a bond or a structure the slab's atoms are marked (s) and the layer's (l), and z is from the slab's highest atom under the layer alone. Atoms count as bonded within 1.22 times the sum of their covalent radii plus 0.1 Å, and hollows of different stacking aren't told apart. Wavenumbers are with the slab held still, so by the reduced mass the stretch of a bond to one of its atoms is too low, by up to about half where that atom is much the lighter. The layer is held still too, so the stretch of a heavy atom's bond to one of its light atoms can be several times too low. The layer's copies are spectators, and whatever the equation names is added to them. Every structure has that same count, which stay whole on the slab but are arranged anew, and its energy is taken against the layer alone, as its own search arranged it, which needn't be the lowest way. What is added can squeeze the spectators into the rest of a small cell, which can cost more than on a wide face at this coverage. Only a metal atom that is added, bare or in a complex, may bond to spectators, and not if one of its ligands is their like. Any other bond to one counts as another species, and so as another step. Whether such a layer would form, or last at a process's temperature, isn't tested here.", "the_layer_alone_in_rev-vdW-DF2": {"copies_by_their_bonds": {"F to 2 Mo": 8}}, "known_errors": ["Against 9 binding energies of H, O and small molecules on Ru, Rh and Ir, derived from measurements, the mean absolute error was 0.33 eV (29% of the mean size) in rev-vdW-DF2, 0.49 (43%) in r²SCAN+rVV10, 0.33 (29%) in optB88-vdW and 0.29 (25%) in RPBE. In rev-vdW-DF2, all of them were too strong. RPBE's error is mostly that of NH₃ and two alkanes, which it binds too weakly or not at all. In rev-vdW-DF2, 7 differences between them of over 0.2 eV (0.61 on average) were 25% off, and 100% had the right sign. So rev-vdW-DF2 missed our pass mark (0.2 eV and 25%, with differences under 50% off and 85% right in sign). Trends between faces are barely tested. No measured case had a halogen, a precursor or a large ligand, or was on Mo or a compound.", "That check is of clean faces. Among spectators only two values were checked, water's binding among O on Ru and CO's barrier to burning among O on Rh (with 0.44 of a layer, against the measured 0.5), and the mean absolute error was 0.18 eV (20% of the mean size) in rev-vdW-DF2, 0.33 (37%) in r²SCAN+rVV10, 0.18 (21%) in optB88-vdW and 0.27 (30%) in RPBE. These are too few for a pass.", "A lower arrangement may exist. A fragment that is no step's reactant has seldom had such a start.", "Of 161 random states and tops on covered faces, a search twice as long from another seed found one lower by over 0.1 eV for 29 (18%), by 1.12 eV at most, and only a higher one for 25. It found one for 1 of the 2 that had none.", "In 14 random cases with no spin in the narrower cells, VASP's r²SCAN+rVV10 gave the saddles' heights over their two ends within 0.008 eV of this program's on average (1.0% of their mean size), and 0.04 eV at worst."], "search": "The learned potential PET-MAD relaxed 72 starts, and then 32 changes to the lowest. Some were set aside, as it bonded to a spectator (2 starts). Another learned potential relaxed the lowest again. DFT relaxed 5 of the proposed structures.", "reaction": "CH4(g) + H2O(g) → CH2OH* + 1.5 H2(g)", "its_energy_eV": {"covered": {"rev-vdW-DF2": 0.87, "r²SCAN+rVV10": 0.7, "optB88-vdW": 0.88, "RPBE": 1.93, "range": "1.23 eV, 112% of their mean size (0.18 eV without RPBE)", "signs": "agree"}, "clean": {"rev-vdW-DF2": 0.48, "r²SCAN+rVV10": 0.46, "optB88-vdW": 0.48, "RPBE": 1.33}}, "rise_from_the_clean_face_eV": {"rev-vdW-DF2": 0.39, "r²SCAN+rVV10": 0.24, "optB88-vdW": 0.4, "RPBE": 0.6, "range": "0.36 eV, 88% of their mean size (0.16 eV without RPBE)", "signs": "agree"}, "in_rev-vdW-DF2": {"bonded": "C to 2 Mo; O to 1 Mo", "bonded_on_the_clean_face": "C to 2 Mo; O to 1 Mo", "bonds_to_the_slab_Å": {"C1–Mo(s)": [2.27, 2.44], "O4–Mo(s)": [2.22]}, "own_bonds_Å": {"C1–H2": 1.1, "C1–H3": 1.11, "C1–O4": 1.49, "O4–H5": 0.98}, "bader_charge_e": -0.37, "bader_charges_e": {"C1": -0.03, "H2": 0.06, "H3": 0.05, "O4": -1.05, "H5": 0.59}, "work_function_eV": {"the_layer_alone": 5.54, "with_it": 4.91}, "wavenumbers_cm-1": "167 171 288 326 393 464 584 791 1047 1181 1228 1348 2867 2949 3559", "to_the_nearest_spectators_Å": ["H3–F(l) 2.36", "H5–F(l) 2.39", "C1–F(l) 2.74"], "structure_Å": "C1 0.00 0.00 1.94; H2 0.72 -0.44 2.65; H3 -0.18 1.03 2.31; O4 -1.31 -0.70 2.10; H5 -1.17 -1.57 2.52; Mo(s) 0.09 1.51 0.03; Mo(s) 0.92 -0.91 0.08; Mo(s) -1.93 -0.82 -0.03; F(l) 0.30 3.21 1.52; F(l) -2.30 -3.48 1.62; F(l) 0.52 -2.65 1.48"}, "run_times": ["a search for a fragment's layers with the learned potential PET-MAD (90 atoms): 5,253 s on 16 vCPUs (AMD EPYC).", "anneals by molecular dynamics, and relaxations with a learned potential, and not DFT (72 atoms): 98 s on one shared H100.", "relaxations with a learned potential, and not DFT, 2 runs (72 to 77 atoms): 1 to 2 s each on one shared H100.", "rev-vdW-DF2 relaxation of a slab in our DFT code, 10 runs (72 to 77 atoms): 40 to 309 s each on 16 vCPUs (AMD EPYC, Intel Xeon).", "rev-vdW-DF2 single point on a slab in our DFT code, with a search for lower electronic states, 4 runs (72 to 77 atoms): 21 to 590 s each on 16 vCPUs (AMD EPYC, Intel Xeon).", "a search for a fragment's poses with the learned potential PET-MAD (69 atoms): 102 s on 16 vCPUs (AMD EPYC).", "a search for a fragment's poses among spectators with the learned potential PET-MAD (77 atoms): 273 s on 16 vCPUs (AMD EPYC).", "r²SCAN+rVV10 single point on a slab in our DFT code, with a search for lower electronic states, 2 runs (72 to 77 atoms): 111 to 143 s each on 16 vCPUs (AMD EPYC).", "optB88-vdW single point on a slab in our DFT code, with a search for lower electronic states, 2 runs (72 to 77 atoms): 48 to 208 s each on 16 vCPUs (AMD EPYC).", "RPBE single point on a slab in our DFT code, with a search for lower electronic states, 2 runs (72 to 77 atoms): 32 to 56 s each on 16 vCPUs (AMD EPYC).", "rev-vdW-DF2 force constants of an adsorbate by finite differences in our DFT code (77 atoms): 444 s on 16 vCPUs (AMD EPYC)."]}